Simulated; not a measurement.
{"formula": "K2AuTaS4", "space_group": "Fddd", "property": "spin–orbit splittings at the band edges", "method": {"name": "r²SCAN with spin–orbit coupling", "program": "dft", "known_error": "In our tests on 11 semiconductors with no atom heavier than tellurium, r²SCAN's split-off energies were typically 5% under the measured ones (in Carrier and Wei, arXiv:cond-mat/0403409), while its gaps are usually too narrow, and its spin splittings have had only one test against measurement (Sakano et al., arXiv:1205.3005)."}, "notes": ["The bands, and so the gap, were made self-consistent with spin–orbit coupling, with no atom moved.", "The crystal has an inversion, which with time reversal keeps every level twofold, so no band's spins are split.", "Coordinates of k are in the reciprocal axes of the conventional cell.", "The remaining notes are on the crystal's structure and ground state.", "The gap in r²SCAN+rVV10 is typically 20 to 30% too narrow, by our tests."], "values": {"r²SCAN_gap_without_the_coupling_eV": 2.49, "r²SCAN_gap_with_the_coupling_eV": 2.44, "valence_top_at": "near k = (0.48, 0.01, 0.01)", "conduction_bottom_at": "near k = (0.48, 0.01, 0.01)", "valence_spin_splitting_meV": 0, "valence_spin_splitting_coefficient_α_eV_Å": 0, "conduction_spin_splitting_meV": 0, "conduction_spin_splitting_coefficient_α_eV_Å": 0}, "structure": {"origin_choice": 2, "cell": {"a": 5.795, "b": 13.072, "c": 22.484}, "sites": [["K", "16g", 0.125, 0.125, 0.443], ["Au", "8a", 0.125, 0.125, 0.125], ["Ta", "8b", 0.125, 0.125, 0.625], ["S", "32h", 0.0923, 0.2699, 0.9344]], "relaxed_in": "r²SCAN+rVV10", "starting_structure": "a calculated one, made by putting other elements into a structure from the Materials Project or the Crystallography Open Database and relaxing it with the learned potential PET-OMat"}, "ground_state": {"method": "r²SCAN+rVV10", "program": "dft", "energy_above_hull_meV_per_atom": 36, "magnetic_order": "none"}, "notes_on_the_results": {"notes": ["Without the coupling, neither edge is a threefold level that lies clear of the other bands, so no split-off energy is given."]}, "run_times": {"this_property": ["r²SCAN single point, 2 runs (16 atoms): 14 s (20 k-points) and 35 s (120 k-points) on 4 vCPUs (Intel Xeon).", "r²SCAN single point with band energies, 3 runs (16 atoms, 20 k-points): from 12 s (bands at 41 k-points) to 20 s (bands at 39 k-points) on 16 vCPUs (Intel Xeon), summing to 46 s.", "r²SCAN+SOC single point with band energies (16 atoms, 20 k-points, with a search for the band edges over many further k-points): 37 s on 16 vCPUs (Intel Xeon).", "Together these used 25 vCPU-minutes."]}}